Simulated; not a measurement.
{"formula": "CsAgSrCl4", "space_group": "P2_1/m", "property": "band gap", "method": {"name": "HSE06, without phonons or spin–orbit coupling, but for the values that name the coupling", "program": "dft"}, "notes": ["Coordinates of k are in the reciprocal axes of the conventional cell."], "structure": {"cell": {"a": 6.923, "b": 6.912, "c": 9.413, "beta": 110.76}, "sites": [["Cs", "2e", 0.2693, 0.25, 0.4464], ["Ag", "2e", 0.7319, 0.25, 0.8101], ["Sr", "2e", 0.2705, 0.25, 0.946], ["Cl", "2e", 0.9337, 0.25, 0.6406], ["Cl", "2e", 0.9639, 0.25, 0.0892], ["Cl", "4f", 0.4634, 0.5134, 0.7938]], "relaxed_in": "r²SCAN+rVV10", "starting_structure": "a calculated one from the Alexandria database"}, "values": {"band_gap_eV": 4.73, "gap_type": "indirect", "valence_top_at": "zone-boundary point k = (0.5, 0, 0)", "conduction_bottom_at": "Γ", "least_direct_gap_eV": 4.8, "least_direct_gap_at": "Γ", "band_gap_with_spin_orbit_eV": 4.71}, "ground_state": {"method": "r²SCAN+rVV10", "program": "dft", "energy_above_hull_meV_per_atom": 60, "band_gap_eV": 3.81, "magnetic_order": "none"}, "notes_on_the_results": {"notes": ["The gap with spin–orbit coupling is HSE06's, less the 0.02 eV that the coupling takes from the gap in r²SCAN on this structure."], "on_the_method": {"known_error": "In our tests on ten ionic halides to which it gave 4 to 6 eV, HSE06 was 1.1 to 2.6 eV narrower than the measured band gap."}}, "run_times": {"this_property": ["HSE06 single point with band energies (14 atoms, 18 k-points, bands at 6 k-points): 14 s on 16 vCPUs (Intel Xeon).", "r²SCAN single point (14 atoms, 24 k-points): 12 s on 4 vCPUs (Intel Xeon).", "r²SCAN single point (14 atoms, 96 k-points): 12 s on 16 vCPUs (Intel Xeon).", "r²SCAN single point with band energies (14 atoms, 24 k-points, bands at 76 k-points): 20 s on 16 vCPUs (Intel Xeon).", "r²SCAN single point with band energies (14 atoms, 24 k-points, bands at 21 k-points): 19 s on 4 vCPUs (Intel Xeon).", "r²SCAN+SOC single point with band energies (14 atoms, 24 k-points, with a search for the band edges over many further k-points): 33 s on 16 vCPUs (Intel Xeon).", "Together these used 23 vCPU-minutes.", "Of these, the runs added for a study of the band edges with spin–orbit coupling (methods run: r²SCAN, r²SCAN+SOC) used 19 vCPU-minutes.", "A calculation may also rest on runs that weren't added for it."]}}